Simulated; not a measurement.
{"formula": "SrCaMgSbP", "space_group": "Cmc2_1", "property": "Seebeck coefficient against doping and temperature", "of": {"carriers": "holes"}, "method": {"name": "Boltzmann equation at a constant relaxation time, on r²SCAN's bands with spin–orbit coupling and without rVV10", "program": "The DFT code and BoltzTraP2 26.3.1", "known_error": "In our only tests with gaps over 1 eV in r²SCAN, on three oxides and TiCoSb, whose gaps reach 2.2 eV, it fell short of all 14 measured coefficients, typically by a third. Our checks add no k-points between the lines that a note describes, so a value can occasionally be off by several times what they show, above all where many bands cross near an edge, as in a supercell."}, "notes": ["Each mass is that of one parabolic band with as many holes and the same conductivity or Seebeck coefficient.", "The values without an axis are for grains of all orientations side by side.", "While one sign of carrier conducts, the coefficient depends on how the relaxation time changes with energy, and not on its length. The second set of values has scattering in proportion to the density of states, which in doped crystals missed measurements by more, nearly always falling short, and sometimes had the wrong sign.", "The highest power factor is sought among the dopings of 10¹⁷ to 10²¹ per cm³ that give the coefficient the carriers' own sign, and leave the Fermi level within 0.5 eV of the gap.", "Doping only moves the Fermi level in the static crystal's bands, which is crude at 10²¹ per cm³. Phonon drag and polarons are left out, and whether the crystal can be so doped or so heated isn't calculated.", "The remaining notes are on the crystal's structure and ground state.", "The gap in r²SCAN+rVV10 is typically 20 to 30% too narrow, by our tests."], "caution": "Some of these results are doubtful; see the notes after them.", "structure": {"cell": {"a": 4.42, "b": 16.774, "c": 7.64}, "sites": [["Sr", "4a", 0, 0.2158, 0], ["Ca", "4a", 0, 0.0372, 0.3718], ["Mg", "4a", 0, 0.4034, 0.2028], ["Sb", "4a", 0, 0.4323, 0.5782], ["P", "4a", 0, 0.1656, 0.6154]], "relaxed_in": "r²SCAN+rVV10", "starting_structure": "a calculated one from the Open Quantum Materials Database"}, "values": {"net_doping_per_cm3": [1e+18, 1e+19, 1e+20, 1e+21], "seebeck_coefficient_microvolt_per_K": {"300 K": [490, 295, 130, 36], "600 K": [591, 394, 207, 72], "900 K": [642, 454, 262, 107]}, "seebeck_coefficient_with_scattering_by_density_of_states_microvolt_per_K": {"300 K": [420, 226, 73, 6], "600 K": [520, 323, 143, 18], "900 K": [552, 381, 192, 40]}, "seebeck_coefficient_by_axis_microvolt_per_K": {"a": {"300 K": [495, 300, 131, 35], "600 K": [594, 396, 208, 72], "900 K": [643, 455, 262, 105]}, "b": {"300 K": [456, 262, 102, 52], "600 K": [568, 371, 193, 95], "900 K": [637, 454, 269, 142]}, "c": {"300 K": [485, 294, 136, 31], "600 K": [592, 394, 206, 65], "900 K": [638, 450, 257, 99]}}, "conductivity_over_relaxation_time_1e18_per_ohm_m_s": {"300 K": [0.044, 0.44, 4.1, 27], "600 K": [0.038, 0.38, 3.6, 26], "900 K": [0.033, 0.33, 3.1, 24]}, "conductivity_over_relaxation_time_by_axis_1e18_per_ohm_m_s": {"a": {"300 K": [0.098, 0.99, 9.4, 62], "600 K": [0.087, 0.87, 8.3, 60], "900 K": [0.076, 0.75, 7.2, 56]}, "b": {"300 K": [0.014, 0.13, 0.95, 5.7], "600 K": [0.009, 0.089, 0.77, 5.6], "900 K": [0.0074, 0.072, 0.68, 5.7]}, "c": {"300 K": [0.021, 0.2, 1.9, 12], "600 K": [0.018, 0.18, 1.7, 11], "900 K": [0.015, 0.15, 1.5, 11]}}, "undoped_seebeck_coefficient_microvolt_per_K": {"600 K": -310, "900 K": -219}, "undoped_seebeck_coefficient_with_scattering_by_density_of_states_microvolt_per_K": {"600 K": -723, "900 K": -500}, "undoped_seebeck_coefficient_by_axis_microvolt_per_K": {"a": {"600 K": -298, "900 K": -207}, "b": {"600 K": -481, "900 K": -344}, "c": {"600 K": -258, "900 K": -198}}, "undoped_conductivity_over_relaxation_time_1e18_per_ohm_m_s": {"600 K": 6.9e-05, "900 K": 0.0053}, "undoped_conductivity_over_relaxation_time_by_axis_1e18_per_ohm_m_s": {"a": {"600 K": 0.00016, "900 K": 0.012}, "b": {"600 K": 2.1e-05, "900 K": 0.0015}, "c": {"600 K": 3e-05, "900 K": 0.0023}}, "undoped_carriers_of_each_sign_per_cm3": {"600 K": 630000000000000.0, "900 K": 5.6e+16}, "fermi_level_below_the_valence_band_top_eV": {"300 K": [-0.08, -0.02, 0.07, 0.28], "600 K": [-0.22, -0.1, 0.03, 0.27], "900 K": [-0.39, -0.21, -0.02, 0.24]}, "conductivity_mass_in_electron_masses": {"300 K": [0.64, 0.64, 0.69, 1.1], "600 K": [0.74, 0.74, 0.79, 1.1], "900 K": [0.86, 0.87, 0.9, 1.2]}, "seebeck_mass_in_electron_masses": {"300 K": [0.97, 0.98, 1.1, 1.2], "600 K": [1.1, 1.1, 1.1, 1.2], "900 K": [1.1, 1.1, 1.2, 1.3]}, "highest_power_factor_over_relaxation_time_1e10_W_per_m_K2_s": {"300 K": 6.9, "600 K": 17, "900 K": 29}, "doping_at_that_power_factor_per_cm3": {"300 K": 1e+20, "600 K": 2e+20, "900 K": 5e+20}, "seebeck_coefficient_at_that_power_factor_microvolt_per_K": {"300 K": 132, "600 K": 149, "900 K": 145}, "gap_of_these_bands_eV": 1.16}, "ground_state": {"method": "r²SCAN+rVV10", "program": "dft", "energy_above_hull_meV_per_atom": 15, "magnetic_order": "none"}, "notes_on_the_results": {"notes": ["The undoped crystal's own electrons and holes change the coefficient by 10 μV/K or more up to 10¹⁸ per cm³ at 900 K, and the second set's often at heavier doping and lower temperature too. Those values hang on the gap, and on giving electrons and holes the same relaxation time. r²SCAN usually makes a gap too narrow. HSE06 gives these bands a gap of 1.39 eV.", "The bands have a gap of 1.16 eV, against a gap of 1.22 eV without spin–orbit coupling.", "Within 0.3 eV of their top, the valence bands have maxima at Γ (one valley), at the zone-boundary point k = (0, 0, 0.5) (one valley, in one spin–orbit branch, 0.23 eV lower) and at Γ (one valley, 0.26 eV lower). Here k is in the reciprocal axes of the conventional cell. Valleys with a barrier of under 15 meV between them count as one. Where the coupling parts the spins, a valley that is named for a point may lie beside it. Where two bands cross, the interpolation can make the crossing look like a valley.", "The sums count the calculated bands' states within 1.2 eV of the band edges, with BoltzTraP2's limit on the Fermi function's argument (fd._FD_XMAX) set to 60. For the second set, our script finds the mean squared velocity at each energy in bins of 0.005 meV, on up to eight randomly shifted k-meshes.", "BoltzTraP2 interpolated the bands from 269 k-points that symmetry leaves distinct, and misses further points near the edges by about 3 meV. The crystal's lattice planes lie up to 8.4 Å apart, so each k-point near a band edge was put on a line of 16 across the zone, at right angles to those planes. As a check, the sums were repeated with lines of half as many, and with a Fourier series that is smoother from one line to the next, each time with other random shifts. That changes the given tables of Seebeck coefficients and conductivities by 2% or less, with a coefficient's size taken as at least 86 μV/K and at most 500.", "The undoped values hang on the gap, and the coefficient above all on the assumption that electrons and holes have the same relaxation time. At 600 and 900 K they hold only for a perfect crystal, since a real one's defects can outnumber so few carriers. At 300 K so few carriers cross the gap that they aren't given."]}, "run_times": {"this_property": ["r²SCAN single point, 2 runs (10 atoms): 10 s (45 k-points) and 33 s (160 k-points) on 4 vCPUs (AMD EPYC).", "r²SCAN single point with band energies, 2 runs (10 atoms, 45 k-points): 22 s (bands at 8 k-points) and 31 s (bands at 62 k-points) on 4 vCPUs (AMD EPYC).", "r²SCAN+SOC single point with band energies, 3 runs (10 atoms, 45 k-points): from 18 s (bands at 62 k-points) to 53 s (bands at 72 k-points) on 16 vCPUs, summing to 1.8 min.", "r²SCAN+SOC single point with band energies (10 atoms, 45 k-points, bands at 132 k-points): 5.4 min on 4 vCPUs (Intel Xeon).", "BoltzTraP2, band interpolation and Boltzmann transport, 3 runs (10 atoms, 18 bands): from 18 s (187 irreducible k-points) to 30 s (269 irreducible k-points) on 4 vCPUs (AMD EPYC), summing to 73 s.", "BoltzTraP2, band interpolation and search for valleys (10 atoms, 18 bands, 143 irreducible k-points): 4 s on 4 vCPUs (AMD EPYC).", "Together these used 62 vCPU-minutes."]}}